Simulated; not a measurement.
{"formula": "In4AsP3", "space_group": "Amm2", "property": "band gap", "method": {"name": "HSE06, without phonons or spin–orbit coupling, but for the values that name the coupling", "program": "dft", "known_error": "In our tests on 150 semiconductors to which it gave 1 to 4 eV, HSE06 missed the measured gap by 0.3 eV on average, and was up to about 1 eV too narrow in ionic ones."}, "notes": ["In our tests on 16 gaps under 4 eV, HSE06 with the coupling was 0.2 eV narrower than measured on average, and it can be 1 eV narrower in an ionic crystal."], "values": {"band_gap_eV": 1.11, "gap_type": "direct", "valence_top_at": "Γ", "conduction_bottom_at": "Γ", "least_direct_gap_eV": 1.11, "band_gap_with_spin_orbit_eV": 1.06}, "structure": {"cell": {"a": 4.196, "b": 8.392, "c": 11.87}, "sites": [["In", "2a", 0, 0, 0], ["In", "2a", 0, 0, 0.4954], ["In", "4e", 0.5, 0.2456, 0.2437], ["As", "2b", 0.5, 0, 0.8704], ["P", "2b", 0.5, 0, 0.371], ["P", "4d", 0, 0.2493, 0.6208]], "relaxed_in": "r²SCAN+rVV10", "starting_structure": "a calculated one from the Materials Project"}, "ground_state": {"method": "r²SCAN+rVV10", "program": "dft", "energy_above_hull_meV_per_atom": 4, "band_gap_eV": 0.77, "magnetic_order": "none"}, "notes_on_the_results": {"notes": ["The gap with spin–orbit coupling is HSE06's, less the 0.05 eV that the coupling takes from the gap in r²SCAN on this structure."]}, "run_times": {"this_property": ["HSE06 single point with band energies (8 atoms, 105 k-points, bands at 1 k-point): 60 s on 16 vCPUs (AMD EPYC).", "r²SCAN single point, 2 runs (8 atoms): 4 s (54 k-points) and 13 s (225 k-points) on 4 vCPUs (AMD EPYC).", "r²SCAN single point with band energies (8 atoms, 120 k-points, bands at 124 k-points): 11 s on 16 vCPUs (AMD EPYC).", "r²SCAN single point with band energies (8 atoms, 120 k-points, bands at 4 k-points): 6 s on 4 vCPUs (AMD EPYC).", "r²SCAN+SOC single point with band energies (8 atoms, 80 k-points, with a search for the band edges): 86 s on 16 vCPUs (AMD EPYC).", "Together these used 43 vCPU-minutes.", "Of these, the runs added for a study of the band edges with spin–orbit coupling used 27 vCPU-minutes."]}}